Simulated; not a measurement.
{"formula": "Zr2Co3Pt", "space_group": "R-3m", "property": "magnetic moments under pressure", "method": {"name": "r²SCAN, from cells of slightly less and more volume with the shape and atoms relaxed, at 0 K", "program": "dft", "known_error": "In our tests of r²SCAN on three strongly magnetic metals, the net moment's fall with pressure was within 12% of the measured one in two of them, but three times too small in YFe₂, and in 29 crystals whose d ln m/d ln V was 1 or more, another meta-GGA found no magnetic order in half, and typically differed by a factor of two in the rest."}, "notes": ["The values leave out spin–orbit coupling.", "The remaining notes are on the crystal's structure and ground state.", "r²SCAN puts the magnetic metals Cr, Fe and Co too low in energy beside many of their compounds, so one that has been made can seem unstable, most of all where that element is among its competing phases.", "r²SCAN can give a metal moments that are too large, or that the real one lacks, and can choose the wrong order."], "values": {"log_moment_slope_with_log_volume": 1.27, "hydrostatic_bulk_modulus_GPa": 165}, "structure": {"cell": {"a": 4.856, "c": 13.283}, "sites": [["Zr", "6c", 0, 0, 0.3871], ["Co", "9d", 0.5, 0, 0.5], ["Pt", "3a", 0, 0, 0]], "relaxed_in": "r²SCAN", "starting_structure": "a calculated one from the Alexandria database"}, "ground_state": {"method": "r²SCAN", "program": "dft", "energy_above_hull_meV_per_atom": 83, "magnetic_order": "ferromagnetic"}, "notes_on_the_results": {"notes": ["With 2% less and more volume (steps of 0.02 in ln V), and the shape and atoms relaxed, in the same magnetic order, the pressure changes by +3.45 and −3.15 GPa, which is a bulk modulus of 165 GPa. Each 1% of volume changes a by 0.23% and c by 0.54%.", "The integral of the spin density's size, which is 1.05 μB per atom, changes by −2.69% when squeezed and by +2.40% when stretched, so d ln m/d ln V is 1.27. The net moment changes by −0.060 and +0.062 μB per formula unit."]}, "run_times": {"this_property": ["r²SCAN relaxation in a fixed cell, 5 runs (6 atoms, 1,024 k-points, spin-polarised): from 13 s (1 step) to 20 s (3 steps) on 16 vCPUs (Intel Xeon), summing to 81 s."]}}